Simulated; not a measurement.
{"formula": "Ba3In2WO9", "space_group": "P-3m1", "property": "spin–orbit splittings at the band edges", "method": {"name": "r²SCAN with spin–orbit coupling", "program": "dft", "known_error": "In our tests on 11 semiconductors with no atom heavier than tellurium, r²SCAN's split-off energies were typically 5% under the measured ones (in Carrier and Wei, arXiv:cond-mat/0403409), while its gaps are usually too narrow, and its spin splittings have had only one test against measurement (Sakano et al., arXiv:1205.3005)."}, "notes": ["The bands, and so the gap, were made self-consistent with spin–orbit coupling, with no atom moved.", "The crystal has an inversion, which with time reversal keeps every level twofold, so no band's spins are split.", "The remaining notes are on the crystal's structure and ground state.", "The gap in r²SCAN is typically 20 to 30% too narrow, by our tests."], "caution": "The crystal's structure or ground state is in some doubt; see the notes after the results.", "structure": {"cell": {"a": 5.891, "c": 7.215}, "sites": [["Ba", "1a", 0, 0, 0], ["Ba", "2d", "1/3", "2/3", 0.3129], ["In", "2d", "1/3", "2/3", 0.8325], ["W", "1b", 0, 0, 0.5], ["O", "3e", 0.5, 0, 0], ["O", "6i", 0.1552, 0.8448, 0.6522]], "relaxed_in": "r²SCAN", "starting_structure": "a calculated one from the Materials Project"}, "values": {"r²SCAN_gap_without_the_coupling_eV": 2.85, "r²SCAN_gap_with_the_coupling_eV": 2.76, "valence_top_at": "Γ", "conduction_bottom_at": "Γ", "valence_spin_splitting_meV": 0, "valence_spin_splitting_coefficient_α_eV_Å": 0, "conduction_spin_splitting_meV": 0, "conduction_spin_splitting_coefficient_α_eV_Å": 0}, "ground_state": {"method": "r²SCAN", "program": "dft", "energy_above_hull_meV_per_atom": 8, "magnetic_order": "none"}, "notes_on_the_results": {"notes": ["Without the coupling, the valence edge at Γ has three levels within 270 meV. With it, the second pair of levels there lies 49 meV lower than the first, and the third 296 meV lower. The closest fit to one threefold level has a split-off energy of 67 meV. That doesn't count as a value, since unrelated levels can fit an energy so far under their spread by chance.", "Without the coupling, the conduction edge isn't a threefold level that lies clear of the other bands, so it gets no split-off energy.", "The remaining notes are on the crystal's structure and ground state.", "The crystal lies 8 meV per atom above another structure of this formula, one from the Materials Project in space group Immm."]}, "run_times": {"this_property": ["r²SCAN+SOC single point with band energies (15 atoms, 4×4×4 k-mesh, with a search for the band edges over many further k-points): 11 s on 16 vCPUs (AMD EPYC)."]}}